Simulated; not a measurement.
{"formula": "TiV2Pd9", "space_group": "P4/mmm", "property": "altermagnetism and spin splitting", "method": {"name": "r²SCAN", "program": "dft", "known_error": "Its classing of a given order agreed with a second analysis for all 137 antiferromagnets in our tests, so it is as sure as the calculated order and structure."}, "notes": ["The remaining notes are on the crystal's structure and ground state.", "r²SCAN can give a metal moments that are too large, or that the real one lacks, and can choose the wrong order."], "values": {"is_altermagnet": false, "largest_spin_moment_within_a_sphere_μB": 1.84}, "structure": {"cell": {"a": 3.888, "c": 11.643}, "sites": [["Ti", "1a", 0, 0, 0], ["V", "2g", 0, 0, 0.3368], ["Pd", "1c", 0.5, 0.5, 0], ["Pd", "2e", 0, 0.5, 0.5], ["Pd", "2h", 0.5, 0.5, 0.3323], ["Pd", "4i", 0, 0.5, 0.1658]], "relaxed_in": "r²SCAN", "starting_structure": "a calculated one from the Alexandria database"}, "ground_state": {"method": "r²SCAN", "program": "dft", "energy_above_hull_meV_per_atom": 2, "magnetic_order": "antiferromagnetic"}, "notes_on_the_results": {"notes": ["In the calculated order, spins are opposed in all of the V–V pairs at 3.80 Å and in all at 3.89 Å. The real crystal's pattern can be another.", "It isn't an altermagnet, since a translation takes one spin's atoms to the other's, which makes the two spins' bands the same at every k-point. None of the orders that were searched is one."]}}